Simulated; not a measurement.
{"formula": "Sn3N4", "space_group": "Fd-3m", "property": "quasiparticle band gap", "method": {"name": "G₀W₀ from r²SCAN, without phonons or spin–orbit coupling, but for the values that name the coupling", "program": "dft", "known_error": "In our tests on 16 semiconductors with heavy atoms, none an oxide, G₀W₀ from r²SCAN missed the measured band gap by 0.2 eV on average without spin–orbit coupling, and by 0.13 with it."}, "notes": ["For the gap with spin–orbit coupling, each band edge is moved as the coupling moves it in r²SCAN.", "The DFT code gives the quasiparticle levels, and our own scripts extrapolate them in plane waves and k-points and interpolate them onto a denser mesh of k-points."], "caution": "Some of these results are doubtful; see the notes after them.", "values": {"band_gap_eV": 1.58, "gap_type": "direct, or nearly so", "valence_top_at": "Γ", "conduction_bottom_at": "Γ", "least_direct_gap_eV": 1.58, "numerical_error_eV": 0.06, "quasiparticle_weight_at_valence_top": 0.76, "quasiparticle_weight_at_conduction_bottom": 0.81, "gap_between_the_same_states_in_r²SCAN_eV": 0.92, "gap_between_the_same_states_with_bare_exchange_eV": 7.8, "band_gap_with_spin_orbit_eV": 1.58, "least_direct_gap_with_spin_orbit_eV": 1.58}, "measured": ["The measured band gap is 1.6 ± 0.2 eV, at an unstated temperature, by x-ray emission and absorption spectroscopy, taken here to be of the form with space group Fd-3m (Boyko, thesis, 2013).", "A measured gap includes the effects of vibrations and of spin–orbit coupling, which usually narrow it, and an optical one is lower again by the exciton's binding. Where the gap is indirect, a value that isn't said to be direct or indirect may be the lowest direct gap.", "Measured: band gap 1.55 eV (γ, spinel)."], "structure": {"origin_choice": 2, "cell": {"a": 9.037}, "sites": [["Sn", "8a", 0.125, 0.125, 0.125], ["Sn", "16d", 0.5, 0.5, 0.5], ["N", "32e", 0.259, 0.259, 0.259]], "relaxed_in": "r²SCAN", "starting_structure": "a calculated one from the Materials Project"}, "ground_state": {"method": "r²SCAN", "program": "dft", "energy_above_hull_meV_per_atom": 89, "band_gap_eV": 0.92, "band_gap_with_spin_orbit_eV": 0.92, "magnetic_order": "none"}, "notes_on_the_results": {"notes": ["Other k-points, in another valley or along a flat band, lie so near an edge in energy that whether the gap is direct is too close to tell. Taken at face value, the valence band is 0.02 eV lower at L than at Γ.", "On 64 k-points, with the screening and the empty bands cut off at 100 eV, G₀W₀'s gap is an unconverged 1.44 eV. Extrapolating the mesh, from 27 and 64 points, changes that by +0.03 eV. Extrapolating the basis, by runs with harder PAW files and cutoffs of up to 260 eV on a coarser mesh, and by a remainder that is fitted to higher cutoffs in small cells, changes it by +0.10 eV. The numerical error is about ±0.06 eV, mostly from the basis.", "Spin–orbit coupling changes r²SCAN's gap by under 0.02 eV."]}, "run_times": {"this_property": ["G₀W₀@r²SCAN quasiparticle energies with their ground state, 6 runs (14 atoms): from 5 s (4 k-points, 481 bands, 100 eV screening cutoff) to 37 s (4 k-points, 1,842 bands, 260 eV screening cutoff) on 4 vCPUs (AMD EPYC), summing to 1.7 min.", "r²SCAN single point with band energies (14 atoms, 5×5×5 k-mesh, bands at 7 k-points): 4 s on 4 vCPUs (AMD EPYC).", "r²SCAN+SOC single point with band energies (14 atoms, 5×5×5 k-mesh, with a search for the band edges over many further k-points): 9 s on 16 vCPUs (Intel Xeon).", "Together these used 9.3 vCPU-minutes."]}}